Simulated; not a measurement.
{"material": "amorphous Si₇₉C₂₁ at 2.414 g/cm³", "nominal_atomic_percent": {"C": 21.0, "Si": 79.0}, "how_its_cells_were_made": "Learned potentials (NEPs) cooled 6 melts of about 100 atoms (starting temperature 2800 to 3200 K) at 6.1 to 7.1 K/ps, at the stated density. Of several coolings of each, the amorphous one of lowest energy was annealed by the learned potential PET-MAD. The amorphous ones were 5 from the NEP fitted to PBEsol. VASP, in r²SCAN+rVV10 without spin, then relaxed each glass's atoms at 0 K. Springs hindered gas molecules from forming while it was hot. The density is an input. So fast a quench leaves far more dangling bonds than a real film has, and the composition may really crystallise or unmix.", "remarks": ["Some of these results are doubtful; see the notes after them."], "cell": "Number 2 of 5. One cell's values scatter about the glass's.", "atoms_in_the_cell": {"C": 21, "Si": 79}, "structure": {"method": "A learned potential's quench, last relaxed in r²SCAN+rVV10 by our DFT code.", "cubic_cell_side_angstrom": 11.934, "positions_angstrom": {"C": [[2.65, 8.63, 0.33], [6.68, 3.1, 2.71], [7.05, 11.6, 2.49], [2.1, 7.64, 3.03], [3.08, 2.67, 0.08], [4.95, 7.16, 1.73], [6.52, 8.56, 4.06], [6.0, 1.42, 0.04], [4.49, 2.93, 9.57], [5.37, 11.54, 4.96], [5.5, 4.54, 0.16], [4.33, 1.18, 2.44], [4.52, 2.67, 5.05], [3.81, 4.21, 2.62], [7.66, 5.95, 2.09], [5.78, 5.48, 4.48], [1.37, 2.78, 2.47], [2.35, 0.4, 4.32], [8.44, 3.37, 0.3], [2.49, 5.7, 0.58], [4.06, 10.07, 2.78]], "Si": [[4.39, 6.23, 5.58], [7.2, 4.68, 5.56], [5.53, 5.79, 10.62], [0.61, 5.35, 7.62], [3.19, 2.6, 1.88], [8.31, 0.14, 3.9], [7.75, 1.75, 11.35], [8.31, 5.91, 7.33], [7.24, 7.99, 7.25], [5.95, 7.7, 0.08], [1.58, 11.77, 0.98], [9.26, 5.45, 2.99], [9.93, 2.4, 1.22], [4.85, 2.84, 11.43], [1.07, 8.99, 3.85], [2.09, 4.29, 3.48], [1.02, 0.99, 3.0], [10.73, 8.96, 3.47], [4.18, 0.99, 4.26], [5.48, 8.29, 5.7], [6.87, 0.51, 5.76], [2.34, 7.13, 11.39], [1.46, 1.39, 5.63], [2.99, 5.03, 7.19], [2.81, 3.34, 5.59], [11.07, 1.77, 5.65], [7.96, 11.67, 7.75], [6.13, 1.37, 1.96], [5.22, 3.84, 3.71], [10.03, 6.28, 11.41], [1.28, 1.47, 7.89], [4.33, 10.32, 5.97], [8.13, 8.56, 5.15], [2.77, 10.5, 4.23], [6.61, 9.89, 11.27], [4.22, 5.43, 1.28], [9.56, 0.41, 0.08], [1.55, 10.3, 9.55], [2.3, 8.59, 8.09], [5.11, 11.65, 11.57], [11.84, 11.65, 8.62], [11.24, 1.06, 10.45], [4.5, 9.9, 8.24], [5.83, 10.35, 3.48], [3.51, 8.41, 1.97], [9.46, 8.97, 1.48], [3.16, 1.62, 9.22], [1.26, 9.76, 11.83], [0.97, 8.14, 6.12], [9.83, 1.88, 3.61], [2.06, 4.16, 11.5], [0.17, 3.4, 1.06], [10.04, 2.74, 9.29], [3.8, 11.5, 1.59], [9.04, 4.31, 10.7], [10.21, 11.65, 6.83], [9.89, 7.04, 4.59], [6.26, 6.85, 3.11], [9.57, 10.39, 4.9], [1.07, 6.99, 9.39], [1.39, 6.17, 2.11], [11.14, 5.55, 1.48], [7.92, 1.71, 9.01], [10.75, 7.76, 9.68], [2.33, 6.8, 4.7], [7.28, 4.98, 9.25], [10.78, 6.71, 6.78], [6.86, 9.74, 8.79], [7.07, 4.29, 1.26], [8.25, 3.52, 3.82], [11.6, 3.18, 7.6], [3.58, 4.63, 9.5], [6.07, 3.07, 8.52], [8.19, 7.13, 0.73], [8.1, 10.78, 1.06], [3.65, 11.42, 9.72], [1.82, 1.43, 11.23], [11.02, 8.93, 11.65], [6.0, 2.69, 6.24]]}}, "density": {"method": "It's an input.", "g_per_cm3": 2.41}, "pressure": {"method": "The static pressure at that density, in r²SCAN+rVV10 by our DFT code.", "known_error": "It was within 1.5 GPa of VASP's in 19 films. It depends on the quench, and isn't a prediction of a deposited film's stress.", "gpa": -2.4}, "thermal_conductivity": {"method": "Calculated by the harmonic theory of Allen and Feldman, in r²SCAN+rVV10 without spin, by our plane-wave PAW DFT code. That relaxed the cell's atoms again at its volume, to 0.003 eV/Å, and found its force constants by perturbation theory, at 500 eV and the k-point (¼, ¼, ¼). They were interpolated to 4×4×4 wavevectors. The long-ranged forces of the Born charges are left out in this cell, where the filled and empty levels at that k-point, which may be a defect's, lie within 0.5 eV, and the levels there are smeared by 0.05 eV. A mode's diffusivity sums its couplings to the others by the heat flux, and we gave that sum's delta function a Gaussian's standard deviation of 1.3 meV, which is four spacings of the lower half of the modes. The modes have Bose–Einstein statistics, and the structure is frozen at every temperature. Anharmonicity, the long free paths of sound waves, any electrons' heat and a film's interfaces are left out.", "known_error": "It failed its check, and can read far too low. For 17 films of silicon nitride, silicon and carbon at room temperature, it gave a median 0.7 of the measured value, and 0.4 to 1.0 for eight in ten. It told them apart no better than one constant does. Hydrogenated silicon came out at a third of the measured value, and a bulk diamond-like carbon at under a tenth. Three carbon films read 0.8 to 1.5 at room temperature, and 0.4 to 0.9 at 100 K.", "cautions": ["Some of these results are doubtful; see the notes after them."], "at_300_k_w_per_m_k": 0.712, "along_x_y_and_z_at_300_k_w_per_m_k": [0.682, 0.737, 0.719], "by_temperature_w_per_m_k": {"100 K": 0.376, "150 K": 0.525, "200 K": 0.618, "250 K": 0.675, "300 K": 0.712, "400 K": 0.755, "500 K": 0.777, "600 K": 0.79}, "notes_on_the_results": {"cautions": ["In this cell, halving or doubling the Gaussian changes the value at 100 K by 13%."]}}, "notes_on_the_results": {"remarks": ["1 of the 6 melts ended with crystallites or stacked layers, and is left out."]}, "run_times": ["r²SCAN+rVV10 relaxation, perturbation theory and Allen–Feldman sums in our DFT code (100 atoms): 625 s on 16 vCPUs (AMD EPYC)."]}